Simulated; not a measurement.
{"formula": "Na2YGaI6", "space_group": "R3", "property": "orbital make-up of the electronic states", "method": {"name": "r²SCAN+rVV10, with Löwdin's projections of the states", "program": "our DFT code", "known_error": "In our tests on 61 crystals, our DFT code and VASP agreed within 0.05 eV on a centre and 1 point on a share nine times in ten, but another choice of orbitals often changes a share by 10 to 60% of itself, and typically moves a centre by 0.1 eV, or by 0.3 for an early metal's d and 0.7 for a metal's p."}, "notes": ["Our DFT code projects the states on free atoms' orbitals, made orthogonal by Löwdin's method, and our own script averages over energy, so counts and shares are approximate.", "A shell's centre is the mean energy of the middle 80% of its filled states, over all its element's atoms, and its marks are the means around their 10% and 90% points. Its count includes its share of the bonds, so a formally empty shell has one too.", "Energies are from the valence-band top, and states are counted down to −17 eV. A shell may have gaps between its marks, so its centre is a mean and needn't be a level. Weight in a distant band can pull a mark far out, and the centre too.", "The shares of the highest filled and the lowest empty state are means over any states that are degenerate with them. Those within 0.3 eV can differ, since a flatter band nearby can outweigh that state.", "The rest of the states lies in shells that aren't named, such as most elements' outer s, or in no orbital, as between the atoms. Most metals' empty p shells aren't projected on, so their neighbours' counts and shares take in part of that weight.", "The d shell of Y is wide enough to take in part of the neighbours' states, so its weight in the filled states can be too high.", "These states are calculated without spin–orbit coupling, which would split I 5p.", "The remaining notes are on the crystal's structure and ground state.", "The gap of a halide in r²SCAN+rVV10 is typically 25 to 35% too narrow, by our tests."], "values": {"filled_shells": {"Y 4d": {"electrons_per_atom": 1.8, "centre_eV": null, "lower_mark_eV": null, "upper_mark_eV": -1.2}, "Ga 4s": {"electrons_per_atom": 1.9, "centre_eV": -3.24, "lower_mark_eV": -4.8, "upper_mark_eV": -0.1}, "Ga 4p": {"electrons_per_atom": 1.1, "centre_eV": null, "lower_mark_eV": null, "upper_mark_eV": -1.4}, "I 5p": {"electrons_per_atom": 5.4, "centre_eV": -1.8, "lower_mark_eV": -3.0, "upper_mark_eV": -0.9}}, "shares_within_0.3_eV_of_the_valence_band_top_percent": {"I 5p": 64, "Ga 4s": 30, "Y 4d": 3, "the rest": 3}, "shares_within_0.3_eV_of_the_conduction_band_bottom_percent": {"Y 4d": 72, "Ga 4p": 14, "I 5p": 6, "the rest": 7}, "shares_of_the_highest_filled_state_percent": {"I 5p": 67, "Ga 4s": 29, "Y 4d": 1, "the rest": 3}, "shares_of_the_lowest_empty_state_percent": {"Y 4d": 71, "Ga 4p": 19, "I 5p": 2, "the rest": 7}}, "structure": {"cell": {"a": 7.831, "c": 21.648}, "sites": [["Na", "3a", 0, 0, 0], ["Na", "3a", 0, 0, 0.4904], ["Y", "3a", 0, 0, 0.6763], ["Ga", "3a", 0, 0, 0.1842], ["I", "9b", 0.0075, 0.695, 0.5904], ["I", "9b", 0.0059, 0.3519, 0.4199]], "relaxed_in": "r²SCAN+rVV10", "starting_structure": "a calculated one from the Alexandria database"}, "ground_state": {"method": "r²SCAN+rVV10", "program": "our DFT code", "energy_above_hull_meV_per_atom": 54, "magnetic_order": "none"}, "notes_on_the_results": {"notes": ["Part of Y 4d lies far down, among the s bands, which pull its lower mark down to −10.1 eV, and can pull its centre too, which comes out at −2.83 eV, so neither is given as a value.", "Part of Ga 4p lies far down, among the s bands, which pull its lower mark down to −11.9 eV, and can pull its centre too, which comes out at −3.75 eV, so neither is given as a value."]}, "run_times": {"this_property": ["Our DFT code, r²SCAN+rVV10 single point with density of states (10 atoms, 4×4×4 k-mesh, 9×9×9 k-mesh for the density of states): 60 s on 16 vCPUs (Intel Xeon)."]}}